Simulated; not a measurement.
{"formula": "Bi2Fe0.5Al3.5O9", "space_group": "Pbam", "property": "random alloy", "of": {"alloy": "Bi2(Fe1-xAlx)4O9", "x": 0.875}, "method": {"name": "r²SCAN+U (U = 2.5 eV on Fe) on a special quasirandom cell of 60 atoms, at 0 K and without the entropy of mixing; the gap is HSE06's without spin–orbit coupling, from that cell's highest filled level to its lowest empty one", "program": "The DFT code, and icet 4.0 for the arrangement", "known_error": "In our tests on 44 magnetic insulators of 3d metals, HSE06 missed the measured gap, mostly an edge of absorption, by 0.7 eV on average, and was usually too wide."}, "notes": ["The gap is that of one small arrangement, whose outermost levels may lie on a few atoms, so it can differ in a larger cell.", "In our tests two codes' mixing energies differed by up to 1.3 meV per atom, which here would be 0.04 eV in the interaction parameter.", "r²SCAN+U can choose the wrong magnetic order for an end member, or give one to a crystal that really has none.", "Spin–orbit coupling is left out, which may narrow the gap.", "The cell holds only 2 Fe atoms, so it is a rough stand-in for a random alloy.", "The distances are means over each shared site's 4 or 6 nearest atoms.", "Fe could take 2 kinds of site, and which it prefers wasn't sought.", "The formation energy is relative to rhombohedral Bi, fcc Al, Fe's fitted energy and O₂'s fitted energy."], "structure": {"cell": {"a": 7.772, "b": 8.169, "c": 5.742}, "sites": [["Bi", "4g", 0.1715, 0.3323, 0], [{"Fe": 0.125, "Al": 0.875}, "4e", 0, 0, 0.2605], [{"Fe": 0.125, "Al": 0.875}, "4h", 0.1487, 0.6616, 0.5], ["O", "2d", 0, 0.5, 0.5], ["O", "4g", 0.1433, 0.0684, 0], ["O", "4h", 0.137, 0.0875, 0.5], ["O", "8i", 0.1274, 0.7936, 0.25]], "relaxed_in": "r²SCAN+U", "starting_structure": "one between the relaxed Bi2Fe4O9 and Bi2Al4O9, both begun in the structure of Bi2Fe4O9, which is a measured one from the Crystallography Open Database"}, "values": {"band_gap_eV": 3.99, "mixing_energy_meV_per_atom": 5.5, "interaction_parameter_eV_per_shared_site": 0.188, "formation_energy_eV_per_atom": -2.599, "net_spin_moment_μB_per_atom": 0.0, "mean_sizes_of_spin_moments_in_atomic_spheres_μB": {"Fe": 3.84}, "density_g_per_cm3": 6.23, "volume_Å3_per_atom": 12.15, "volume_above_vegards_law_percent": 0.0, "mean_nearest_neighbour_distances_Å": {"Fe–O": 1.96, "Al–O": 1.86}}, "ground_state": {"method": "r²SCAN+U", "program": "dft", "energy_above_hull_meV_per_atom": 5}, "notes_on_the_results": {"notes": ["The cell's spins were started in the antiferromagnetic order that was found for Bi2Fe4O9. No other start was tried, so a lower state may exist, and a real alloy's spins may be disordered. The mixing energy is taken from each end member's own lowest state, which for Bi2Al4O9 has no moments.", "The structure is the supercell's average, in Bi2Fe4O9's symmetry, and the atoms lie up to 0.12 Å from its sites. A learned potential took the relaxation's first steps, and DFT finished it.", "Another structure of this formula, one built by analogy with a form of Bi₄Al₇CrO₁₈, in space group P2, lies 1 meV per atom above the crystal, which counts as a tie, and has nearly the same volume."]}, "run_times": {"this_property": ["The learned potential PET-OMat, first guess at the structure, which DFT may not use (30 atoms): 10 s on 4 vCPUs (AMD EPYC).", "r²SCAN+U single point, 11 runs (30 atoms): from 11 s (24 k-points, light settings) to 37 s (24 k-points, spin-polarised) on 4 vCPUs (AMD EPYC), summing to 4.1 min.", "r²SCAN+U single point, 43 runs (spin-polarised): from 5 s (30 atoms, 36 k-points, light settings) to 72 s (60 atoms, 54 k-points) on 16 vCPUs, summing to 9.6 min.", "r²SCAN+U relaxation, 5 runs (spin-polarised): from 14 s (30 atoms, 16 k-points, 6 steps) to 1.8 min (60 atoms, 16 k-points, 7 steps) on 16 vCPUs, summing to 4.0 min.", "r²SCAN+U single point with band energies, 2 runs (60 atoms, 54 k-points, spin-polarised): 1.7 min (bands at 26 k-points) and 5.0 min (bands at 40 k-points) on 16 vCPUs.", "r²SCAN+U single point with band energies (60 atoms, 8 k-points, bands at 10 k-points, spin-polarised): 4 s on one H100 GPU.", "r²SCAN+U+SOC single point with band energies (60 atoms, 8 k-points, bands at 10 k-points): 12 min on 32 vCPUs (AMD EPYC).", "The learned potential PET-MAD, first guess at the structure, which DFT may not use (30 atoms): 8 s on 4 vCPUs (AMD EPYC).", "r²SCAN single point (30 atoms, 24 k-points, spin-polarised): 23 s on 4 vCPUs (AMD EPYC).", "r²SCAN single point (30 atoms, 120 k-points): 10 s on 16 vCPUs (AMD EPYC).", "r²SCAN relaxation (30 atoms, 24 k-points, 5 steps): 11 s on 16 vCPUs (AMD EPYC).", "r²SCAN single point with band energies, 3 runs (30 atoms, 120 k-points): from 12 s (bands at 13 k-points) to 17 s (bands at 55 k-points) on 16 vCPUs (AMD EPYC), summing to 42 s.", "The learned potential PET-OMat, relaxations of the shaken end members, with the choice of their supercell (60 atoms): 77 s on 4 vCPUs (AMD EPYC).", "icet and the learned potential PET-OMat, search for a special quasirandom structure, and its relaxation to start DFT from (60 atoms): 81 s on 4 vCPUs (AMD EPYC).", "r²SCAN+U relaxation (60 atoms, 18 k-points, spin-polarised, 6 steps): 71 s on 16 vCPUs (AMD EPYC).", "r²SCAN+U single point (60 atoms, 60 k-points, spin-polarised): 1.9 min on 16 vCPUs (AMD EPYC).", "r²SCAN+U single point with band energies, 2 runs (60 atoms, 60 k-points, spin-polarised): 2.9 min (bands at 52 k-points) and 4.5 min (bands at 95 k-points) on 16 vCPUs (AMD EPYC).", "HSE06 single point with band energies (60 atoms, 12 k-points, bands at 4 k-points, spin-polarised): 2.2 min on 32 vCPUs (AMD EPYC).", "Together these used 17 vCPU-hours and 4 s of an H100.", "Of these, the runs added for a random alloy's supercell (methods run: a learned potential, r²SCAN+U, r²SCAN, HSE06) used 10 vCPU-hours.", "A calculation may also rest on runs that weren't added for it.", "Its runs, timed or not, include those on its pure end members."]}}